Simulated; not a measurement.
{"formula": "Co2TiSi", "space_group": "Fm-3m", "property": "relaxed structure and ground state", "method": {"name": "optB86b-vdW", "program": "VASP 6.6.1", "in_general": "The crystal is relaxed with density functional theory in VASP, a plane-wave PAW code, using optB86b-vdW, a nonlocal van der Waals functional, with spin. DFT starts from a learned potential's guess (PET-MAD or PET-OMat) where that lies near the starting structure, and from the starting structure too where the guess goes far. A few collinear magnetic orders are tried wherever a moment survives, and the relaxation keeps the starting symmetry unless such an order lowers it. All this is at 0 K, for perfectly ordered crystals, without zero-point energy, spin–orbit coupling or a Hubbard U. VASP gives the energies, forces and stresses, and our own optimiser moves the atoms and the cell, with the stress corrected for the finite cutoff.", "caveats": ["This functional's exchange is a GGA's, which makes a magnetic insulator's gap far too narrow, or closes it. In our test rev-vdW-DF2 gave NiCl₂ 1.0 eV, where HSE06 gave 4.2."]}, "notes": ["This functional's exchange is a GGA's, which makes a magnetic insulator's gap far too narrow, or closes it. In our test rev-vdW-DF2 gave NiCl₂ 1.0 eV, where HSE06 gave 4.2."], "structure": {"cell": {"a": 5.717}, "sites": [["Co", "8c", 0.25, 0.25, 0.25], ["Ti", "4a", 0, 0, 0], ["Si", "4b", 0.5, 0.5, 0.5]], "relaxed_in": "optB86b-vdW", "starting_structure": "a calculated one from the Materials Project", "before_relaxation": {"space_group": "Fm-3m", "cell": {"a": 5.716}, "sites": [["Co", "8c", 0.25, 0.25, 0.25], ["Ti", "4a", 0, 0, 0], ["Si", "4b", 0.5, 0.5, 0.5]]}}, "values": {"volume_Å3_per_atom": 11.68, "density_g_per_cm3": 6.89, "formation_energy_eV_per_atom": -0.673, "band_gap_eV": 0.0, "magnetic_order": "ferromagnetic", "net_spin_moment_μB_per_formula_unit": 1.99, "largest_atomic_spin_moment_μB": 1.0}, "notes_on_the_results": {"notes": ["Relaxed Co₂TiSi: space group Fm-3m, 4 atoms in the primitive cell, 11.68 Å³ per atom, 6.89 g/cm³", "Neighbours: Co has 4 Si at 2.48 Å, 4 Ti at 2.48 Å and 6 Co at 2.86 Å. Ti has 8 Co at 2.48 Å and 6 Si at 2.86 Å. Si has 8 Co at 2.48 Å and 6 Ti at 2.86 Å.", "Formation energy: −0.673 eV per atom, from ferromagnetic hcp Co (space group P6_3/mmc), ω-Ti (space group P6/mmm; optB86b-vdW puts this form 11 meV per atom lower than hcp Ti) and Si (space group Fd-3m).", "Magnetism: ferromagnetic, with a net moment of 1.99 μB per formula unit (μ₀M = 0.496 T). The moments within atomic spheres, whose radii are about 0.4 of each atom's shortest bond and so grow with it, are Co 1.00 μB.", "This is the lowest state found from eight collinear starts. On the structure relaxed from parallel spins, rougher runs with fewer k-points give the states these energies in meV per Co, by the share of Co–Co pairs that are opposed: parallel, 0; 1/6 at 2.86 Å, +36; half at 2.86 Å (0.6 μB on Co), +49; 1/3 at 2.86 Å (0.6 μB on Co), +66. An order that turns over less often, as with two layers up and two down, or unevenly, as with one spin in four, lies closer to parallel spins, at +28 meV per Co with the full k-points, but isn't counted as the best other state. At least one more order whose period is longer than the shortest in its direction lies closer too, and isn't counted either. The list leaves out further states, from +66 up.", "Band gap (optB86b-vdW): none, so it is a metal. Its electrons could fill whole bands, but these overlap the next by at least 0.70 eV. The density of states at the Fermi level, averaged over about 0.1 eV, is 0.29 per eV per atom. Its spin polarisation is 77%, in favour of the majority spin. It is a half-metal: the minority spin has a gap of 0.70 eV, with the Fermi level 0.63 eV above the gap's lower edge. But the average reaches an edge of that gap, so the polarisation isn't a half-metal's 100% in the other spin, and the crystal may only be near one."]}, "run_times": {"this_calculation": ["VASP, optB86b-vdW single point, 9 runs: from 16 s (4 atoms, 5×5×5 k-mesh, spin-polarised, light settings) to 3.7 min (8 atoms, 512 k-points, spin-polarised) on 16 vCPUs, summing to 16 min.", "VASP, optB86b-vdW single point, 2 runs (16 atoms, spin-polarised): 3.8 min (128 k-points, light settings) and 5.7 min (256 k-points) on 32 vCPUs (AMD EPYC).", "The learned potential PET-OMat, finite-difference Hessian to precondition DFT's relaxation, 8 runs: from 7 s (4 atoms) to 10 s (8 atoms) on 4 vCPUs (AMD EPYC), summing to 70 s.", "VASP, optB86b-vdW relaxation, 7 runs (spin-polarised): from 2.4 min (4 atoms, 432 k-points, 3 steps) to 23 min (8 atoms, 512 k-points, 6 steps) on 16 vCPUs, summing to 1.7 h.", "VASP, optB86b-vdW relaxation (16 atoms, 128 k-points, spin-polarised, 5 steps): 14 min on 32 vCPUs (Intel Xeon).", "VASP, optB86b-vdW single point with band energies (4 atoms, 13×13×13 k-mesh, bands at 107 k-points, spin-polarised): 2.2 min on 16 vCPUs (Intel Xeon).", "Together these used 45 vCPU-hours."]}}